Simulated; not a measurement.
{"formula": "Mn3H4C4P2O10", "space_group": "P-1", "property": "a calculation that gave no result", "of": {"calculation": "magnetocrystalline anisotropy", "settings": {"functional": "r2SCAN", "self-consistent": false}}, "method": {"name": "magnetocrystalline anisotropy, for the crystal as relaxed in r²SCAN+U+rVV10 (U = 1.7 eV on Mn)", "program": "dft"}, "notes": ["The remaining notes are on the crystal's structure and ground state.", "In our tests on oxides of divalent Mn or Ni, the gap in r²SCAN with a U was mostly too narrow, by up to 1.8 eV.", "r²SCAN+U+rVV10 can choose the wrong magnetic order, or give one to a crystal that really has none."], "caution": "The crystal's structure or ground state is in some doubt; see the notes after the results.", "structure": {"cell": {"a": 6.399, "b": 8.325, "c": 9.975, "alpha": 106.95, "beta": 96.44, "gamma": 101.45}, "sites": [["Mn", "2i", 0.0979, 0.3225, 0.4499], ["Mn", "2i", 0.1941, 0.9425, 0.8783], ["Mn", "2i", 0.3901, 0.1179, 0.6168], ["H", "2i", 0.0335, 0.3175, 0.9278], ["H", "2i", 0.1015, 0.5825, 0.1803], ["H", "2i", 0.4371, 0.6349, 0.847], ["H", "2i", 0.4652, 0.5035, 0.292], ["C", "2i", 0.1053, 0.7015, 0.154], ["C", "2i", 0.2309, 0.2743, 0.1665], ["C", "2i", 0.3185, 0.7577, 0.108], ["C", "2i", 0.4609, 0.3695, 0.2336], ["P", "2i", 0.0742, 0.8584, 0.3153], ["P", "2i", 0.4237, 0.7183, 0.6363], ["O", "2i", 0.0157, 0.0134, 0.2825], ["O", "2i", 0.0806, 0.3167, 0.2332], ["O", "2i", 0.1117, 0.2296, 0.6252], ["O", "2i", 0.1831, 0.1551, 0.0492], ["O", "2i", 0.202, 0.5955, 0.5612], ["O", "2i", 0.2872, 0.907, 0.4211], ["O", "2i", 0.3257, 0.827, 0.0119], ["O", "2i", 0.3926, 0.897, 0.7164], ["O", "2i", 0.4199, 0.2775, 0.4685], ["O", "2i", 0.4862, 0.7335, 0.1714]], "relaxed_in": "r²SCAN+U+rVV10 (U = 1.7 eV on Mn)", "starting_structure": "a measured one from the Crystallography Open Database"}, "ground_state": {"method": "r²SCAN+U+rVV10", "program": "dft", "energy_above_hull_meV_per_atom": 130, "magnetic_order": "ferrimagnetic", "kind_of_order_is_decided_in_this_method": false}, "notes_on_the_results": {"notes": ["The anisotropy is not settled, since the spins' response to spin–orbit coupling comes out unstable. An unstable response may be the method's fault, or the calculated collinear order may be no minimum.", "The remaining notes are on the crystal's structure and ground state.", "The magnetic order is undecided, since the lowest states are too close to rank with confidence.", "The gap depends on the order: in r²SCAN+U+rVV10 and on the same k-points, another state, with opposed spins and no net moment, has a gap that is 0.18 eV wider."]}, "run_times": {"this_calculation": ["r²SCAN single point with force-theorem magnetic anisotropy, stopped by an error, 3 runs (46 atoms, 24 k-points, spin-polarised): 98 s to 2.8 min each on 16 vCPUs (AMD EPYC), summing to 6.7 min."]}}